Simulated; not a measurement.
{"title": "Co-reactant's ligand exchange, on θ-TaN(0001), with a full layer of NH in the places of the next N: first Ta(NMe₂)₅ binds at N–H and loses NMe₂ as HNMe₂; and in this step NH₃ replaces the grafted group's NMe₂ with NH₂, releasing HNMe₂, helped by one NH₃ from the gas, which passes the proton on", "sort": "co-reactant's ligand exchange", "process": "Steps of this sort occur in a co-reactant's half-cycle of atomic layer deposition. These molecules and this surface are one of many combinations that were calculated for comparison, and need not be a working process.", "equation": "N–Ta(NMe₂)₄* + NH₃ + NH₃ → N–Ta(NH₂)(NMe₂)₃* + HNMe₂ + NH₃", "notation": "A star marks what is bound to the surface. The atoms before a grafted atom count the surface's hydrogens that its ligands have taken, and it may be bonded to more. NMe₂ is dimethylamido. Energies from the gas include the helping molecule's own adsorption.", "surface": "θ-TaN(0001), with a full layer of NH in the places of the next N, carrying the product of N–H* + Ta(NMe₂)₅ → N–Ta(NMe₂)₄* + HNMe₂. Its Ta atom is bonded to one N of the face's own", "molecules": ["Ta(NMe₂)₅, pentakis(dimethylamido)tantalum (PDMAT)", "NH₃, ammonia", "HNMe₂, dimethylamine"], "series": [{"series": "on several surfaces: first Ta(NMe₂)₅ binds at X–H and loses NMe₂ as HNMe₂; and in this step NH₃ replaces the grafted group's NMe₂ with NH₂, releasing HNMe₂, helped by one NH₃ from the gas, which passes the proton on", "what_changes": "the surface", "here": "θ-TaN(0001), with a full layer of NH in the places of the next N"}, {"series": "on θ-TaN(0001), with a full layer of NH in the places of the next N: first Ta(NMe₂)₅ binds at N–H and loses NMe₂ as HNMe₂; and in this step NH₃ replaces the grafted group's NMe₂ with NH₂, releasing HNMe₂, with or without a helper, whose own adsorption counts in energies from the gas", "what_changes": "the helping molecule", "here": "one NH₃ from the gas, which passes the proton on"}], "method": {"slab": "The slab was cut from the bulk crystal, with 7 atomic layers, and Ta outermost on both sides. The lowest 3 are held at the bulk's places. The cell has r²SCAN+rVV10's own lattice constants. θ-TaN has the structure of WC, and isn't the usual hexagonal phase, ε. Barrier films are mostly cubic or amorphous. The full, ordered layer is an idealised ending. For this record DFT relaxed all but the 36 held atoms of the slab's 144 (Ta₄₉C₈H₃₅N₅₂), in a periodic cell of 10.15 by 10.15 Å at 120° (0.89 nm²) that is 30 Å high.", "dft": "Plane-wave PAW DFT in our DFT code, with a cutoff of 510 eV (around which the plane waves fade out), a 3×3 mesh of k-points shifted from Γ by 0.5 and 0.5 of a step, Gaussian smearing of 0.2 eV and a dipole correction. Each gas is one molecule in a box, at the same cutoff. Structures were converged on r²SCAN+rVV10's own forces, to 0.03 eV/Å unless a doubt says otherwise, by our optimiser, in which a learned potential only chooses the next point. Each energy is then a single point with a search for lower electronic states, magnetic ones included. The values in rev-vdW-DF2 and RPBE are such single points on r²SCAN+rVV10's structures, and not those methods' own minima or saddles. RPBE has no dispersion term, so can put a state that dispersion binds, as it does a large adsorbed molecule, far too high.", "search": "Paths were searched with the potential PET-MAD (PET-MAD-S 1.6, learned from r²SCAN without spin), with D3(BJ) added. From 4 choices of reacting atoms it relaxed 212 poses with the bonds half made, tried to climb from 33 of them to saddles, and drove the bonds from 20 other starts, and found 38 paths, repeats included. A second learned potential made 125 further searches for saddles and relaxed 200 poses of the adsorbed gas. 7 of the lowest paths were then tried in DFT. A path, or another reaction altogether, may exist.", "zero_point_terms": "They are harmonic, from the vibrations of 16 atoms at and around the reacting bonds, with all the others held. Each is for r²SCAN+rVV10's own states, and needn't suit a method whose value is between others. None is given for a value whose free molecule isn't wholly among those atoms.", "warnings": "The optimiser's points go through the program's interface for dynamics, which can warn of a trajectory's energy whenever the search jumps to an unrelated structure. A real change of electronic state at a given structure shows against its single point, and is then listed as a doubt."}, "known_errors": ["This sort of step missed our check against measurements. Against 4 measured apparent activation energies, of silanes with silica's OH and of water with Al–CH₃, with zero-point terms added, r²SCAN+rVV10 was off by 0.27 eV on average (31% of their mean size), and too low in 2. On the same structures the error was 0.26 eV (30%) in HSE06-D3(BJ), 0.28 eV (33%) in rev-vdW-DF2, 0.48 eV (56%) in RPBE. Of 5 differences over 0.3 eV between those cases, r²SCAN+rVV10 had the right sign in 3, and was off by 0.45 eV (55%) on average. One reference was measured in supercritical CO₂, and one is our slope through two measured rates. No barrier of a metal precursor, or on a nitride, was checked. As a rough test of energies, one molecule's ligand exchanges in r²SCAN+rVV10 released this share of a whole cycle's measured heat, which includes the film's condensation: 72% for Al₂O₃.", "In 97 random steps of this kind, searched with one potential, a second search with twice the tries found a path more than 0.1 eV lower, or one with no barrier, in 16, where barriers averaged 0.9 eV. Three slower ones hadn't ended, and neither search can find a mechanism that wasn't among its routes.", "On our structures, mostly of non-metals, VASP's single points repeated 133 of r²SCAN+rVV10's barriers to 0.008 eV on average (1% of their mean size), and 159 reaction energies to 0.012 eV (1%). A finer k-mesh moved such values by under 0.01 eV on average (under 1%), and by 0.17 eV at most.", "Energies are electronic ones, extrapolated to no smearing, with no zero-point, thermal or entropy terms and no spin–orbit coupling. They hold for this slab and coverage, and the slab's size wasn't varied for this case."], "doubts": ["Some of these results are doubtful; see the notes after them."], "reacting_bonds": {"where_the_product's_search_began": "at the grafted Ta, with NH₃ passing the proton on", "bonds_to_form": ["H146–N149", "H150–N137", "Ta108–N145"], "bonds_to_break": ["N149–H150", "N145–H146"], "bonds_free_to_break_or_stay": ["Ta108–N137"]}, "outcome": "No path for this step was found, so the barrier is unknown. One search ended thus: “The search hadn't ended after 118 DFT calculations.” The product is the lowest that a separate search with the potential found, relaxed by DFT.", "values": [{"quantity": "barrier", "definition": "No path was found.", "eV": null}, {"quantity": "adsorption energy", "definition": "The energy of the adsorbed complex less that of the reactants apart. It's negative where the gas binds, before it reacts. Only places near the reacting sites were searched.", "eV": {"r²SCAN+rVV10": -0.48, "rev-vdW-DF2": -0.42, "RPBE": 0.08}, "agreement": "The slab's 2 methods with dispersion agree on the sign, and span 0.06 eV, or 12% of r²SCAN+rVV10's value. RPBE, without dispersion, has the opposite sign to r²SCAN+rVV10.", "zero_point_term_to_add_eV": {"r²SCAN+rVV10": 0.1}}, {"quantity": "reaction energy", "definition": "The energy of the products apart less that of the reactants apart. It's negative where the step releases energy.", "eV": {"r²SCAN+rVV10": -0.16, "rev-vdW-DF2": -0.18, "RPBE": -0.77}, "agreement": "The slab's 2 methods with dispersion agree on the sign, and span 0.02 eV, or 12% of r²SCAN+rVV10's value. RPBE, without dispersion, has the same sign as r²SCAN+rVV10."}], "notes": ["In rev-vdW-DF2 the atoms' moments differ much from r²SCAN+rVV10's in the surface before the step, the adsorbed complex and the surface after the step.", "In RPBE the atoms' moments differ much from r²SCAN+rVV10's in the surface before the step, the adsorbed complex and the surface after the step."], "states": {"about": "All of these are r²SCAN+rVV10's, unless a key names another method. An atom's number is its place in the cell, and a bonded neighbour is any atom within about 1.3 times the sum of the covalent radii, which at a saddle can be a mere contact. Energies count from the surface before the step, with any arriving gas far away. Stiff vibrations are the harmonic ones above 1300 cm⁻¹, of the atoms around the reacting bonds alone. Atoms' moments are Hirshfeld's. Where a molecule has no bound empty level, its LUMO is a state of its box. A d band's centre is taken from 10 eV below the Fermi level to 5 eV above. The dipole is the whole cell's, and is positive where its positive end is on top.", "in_order": [{"state": "the surface before the step", "is": "a minimum", "lengths_Å": {"Ta108–N137": 2.03}, "bonded_neighbours_Å": {"Ta108": "N85 1.97, N137 2.03, N128 2.03, N119 2.14, N110 2.14", "N137": "C138 1.44, C136 1.45, Ta108 2.03"}, "bader_charges_e": {"Ta108": 2.63, "N137": -1.21}, "moments_muB": {"cell": -0.51, "Ta108": 0.0, "N137": 0.0}, "work_function_eV": 3.3, "d_band_centres_from_the_fermi_level_eV": {"Ta108": 0.31}, "dipole_e_Å": 0.95}, {"state": "the first arriving gas", "is": "a molecule of NH₃", "lengths_Å": {"N145–H146": 1.01}, "stiff_vibrations_per_cm": [1669, 1671, 3472, 3592, 3593], "bonded_neighbours_Å": {"N145": "H147 1.01, H146 1.01, H148 1.01", "H146": "N145 1.01"}, "bader_charges_e": {"N145": -1.05, "H146": 0.35}, "homo_lumo_gap_eV": {"r²SCAN+rVV10": 6.23}}, {"state": "the second arriving gas", "is": "a molecule of NH₃", "lengths_Å": {"N149–H150": 1.01}, "stiff_vibrations_per_cm": [1669, 1671, 3472, 3592, 3593], "bonded_neighbours_Å": {"N149": "H151 1.01, H150 1.01, H152 1.01", "H150": "N149 1.01"}, "bader_charges_e": {"N149": -1.05, "H150": 0.35}, "homo_lumo_gap_eV": {"r²SCAN+rVV10": 6.23}}, {"state": "the adsorbed complex", "is": "a minimum off the path, the lowest that was found with the gas whole, which may lie at another site", "energy_eV": -0.48, "lengths_Å": {"H146–N149": 3.9, "N149–H150": 1.02, "N145–H146": 1.01, "N149–H143": 2.55, "N145–H112": 2.71}, "bonded_neighbours_Å": {"H112": "C109 1.10", "H143": "C138 1.10", "N145": "H146 1.01, H147 1.01, H148 1.01", "H146": "N145 1.01", "N149": "H151 1.01, H152 1.01, H150 1.02", "H150": "N149 1.02"}, "bader_charges_e": {"H112": -0.04, "H143": 0.02, "N145": -1.07, "H146": 0.35, "N149": -1.1, "H150": 0.4, "sum over the atoms from the gas": -0.01}, "moments_muB": {"cell": -0.49, "H112": 0.0, "H143": 0.0, "N145": 0.0, "H146": 0.0, "N149": 0.0, "H150": 0.0}, "work_function_eV": 2.78, "dipole_e_Å": 1.21}, {"state": "the surface after the step", "is": "a minimum", "lengths_Å": {"Ta108–N145": 2.04}, "stiff_vibrations_per_cm": [1563, 3541, 3617], "bonded_neighbours_Å": {"Ta108": "N85 1.96, N128 2.00, N145 2.04, N110 2.13, N119 2.13", "N145": "H147 1.01, H148 1.01, Ta108 2.04"}, "bader_charges_e": {"Ta108": 2.65, "N145": -1.29}, "moments_muB": {"cell": 0.97, "Ta108": 0.0, "N145": 0.0}, "work_function_eV": 3.03, "cell's_moment_by_method_muB": {"r²SCAN+rVV10": 1.0, "rev-vdW-DF2": 0.0, "RPBE": 0.0}, "dipole_e_Å": 1.08}, {"state": "the first leaving gas", "is": "a molecule of C₂H₇N", "lengths_Å": {"H150–N137": 1.01}, "stiff_vibrations_per_cm": [1477, 3517], "bonded_neighbours_Å": {"N137": "H150 1.01, C138 1.45, C136 1.45", "H150": "N137 1.01"}, "bader_charges_e": {"N137": -1.03, "H150": 0.34}, "homo_lumo_gap_eV": {"r²SCAN+rVV10": 5.15}}, {"state": "the second leaving gas", "is": "a molecule of NH₃", "lengths_Å": {"H146–N149": 1.01}, "stiff_vibrations_per_cm": [1669, 1670, 3473, 3593, 3595], "bonded_neighbours_Å": {"H146": "N149 1.01", "N149": "H151 1.01, H146 1.01, H152 1.01"}, "bader_charges_e": {"H146": 0.35, "N149": -1.05}, "homo_lumo_gap_eV": {"r²SCAN+rVV10": 6.23}}]}, "structures": {"about": "Positions in Å of the reacting groups and the atoms that hold them, with the vacuum along +z. The slab is periodic in its plane, so two bonded atoms may be printed a cell apart. The minima and saddles are r²SCAN+rVV10's.", "the surface before the step": "N85 -1.69 5.86 16.07; Ta108 -1.71 5.89 18.03; N110 0.01 7.04 18.58; N119 -3.44 4.77 18.59; N128 -0.68 4.42 18.97; C136 -2.87 7.23 20.39; N137 -2.75 7.38 18.95; C138 -3.34 8.63 18.56; H139 -2.73 6.19 20.70; H140 -2.14 7.86 20.92; H141 -3.87 7.53 20.72; H142 -4.41 8.65 18.81; H143 -2.89 9.49 19.10; H144 -3.23 8.80 17.50", "the surface after the step": "N85 -1.70 5.86 16.04; Ta108 -1.60 5.86 17.99; N110 -1.69 7.91 18.54; N119 -1.70 3.80 18.54; N128 0.15 5.85 18.94; N145 -3.51 5.87 18.73; H147 -3.89 5.05 19.18; H148 -3.86 6.68 19.21"}, "notes_on_the_results": {"doubts": ["The program warned of the electronic state or energy of the surface before the step (unconfirmed state).", "The program warned of the electronic state or energy of the adsorbed complex (unconfirmed state).", "The program warned of the electronic state or energy of the surface after the step (changed order, unconfirmed state)."]}, "run_times": ["search for the lowest product with the learned potential PET-MAD and D3(BJ), 2 runs (152 to 154 atoms): 502 to 1,194 s each on 16 vCPUs (AMD EPYC, Intel Xeon).", "first guesses at the step's saddles with the learned potential PET-MAD and D3(BJ), 2 runs (152 to 154 atoms): 605 to 645 s each on 16 vCPUs (AMD EPYC, Intel Xeon).", "relaxations with a learned potential, and not DFT, 3 runs (138 to 152 atoms): 29 to 62 s each on one shared H100.", "checks of the proposed structures with the learned potential PET-MAD and D3(BJ), 3 runs (152 to 154 atoms): 70 to 626 s each on 8 vCPUs (AMD EPYC, Intel Xeon).", "r²SCAN+rVV10 relaxation in our DFT code, with the learned potential PET-MAD choosing the steps (108 atoms): 159 s on 16 vCPUs (AMD EPYC).", "r²SCAN+rVV10 single point in our DFT code, with a search for lower electronic states (108 atoms): 7,406 s on 16 vCPUs (AMD EPYC).", "r²SCAN+rVV10 relaxation of a molecule in our DFT code, with the learned potential PET-MAD choosing the steps (46 atoms): 51 s on 16 vCPUs (AMD EPYC).", "r²SCAN+rVV10 single point of a molecule in our DFT code, with a search for lower electronic states (46 atoms): 48 s on 16 vCPUs (AMD EPYC).", "r²SCAN+rVV10 relaxation in our DFT code, with the learned potential PET-MAD choosing the steps, 11 runs (138 to 152 atoms): 2,258 to 11,972 s each on 32 vCPUs (AMD EPYC, Intel Xeon).", "r²SCAN+rVV10 single point in our DFT code, with a search for lower electronic states, 11 runs (138 to 152 atoms): 3,189 to 13,201 s each on 32 vCPUs (AMD EPYC, Intel Xeon).", "search for the step's paths with the learned potential PET-MAD and D3(BJ) (152 atoms): 8,124 s on 16 vCPUs (AMD EPYC).", "searches for saddles and their ends with a learned potential, and not DFT, 3 runs (152 atoms): 10 to 220 s each on one shared H100.", "turning groups about their bonds, with no energies: 6 s on 4 vCPUs (AMD EPYC).", "r²SCAN+rVV10 relaxation of a molecule in our DFT code, with the learned potential PET-MAD choosing the steps, 4 runs (4 to 10 atoms): 14 to 34 s each on 8 vCPUs (AMD EPYC, Intel Xeon).", "r²SCAN+rVV10 single point of a molecule in our DFT code, with a search for lower electronic states, 4 runs (4 to 10 atoms): 14 to 38 s each on 8 vCPUs (AMD EPYC, AMD EPYC 9755, Intel Xeon).", "r²SCAN+rVV10 search for saddles and their ends in our DFT code, with the learned potential PET-MAD choosing the steps (152 atoms): 54,295 s on 32 vCPUs (AMD EPYC).", "rev-vdW-DF2 single point of a molecule in our DFT code, with a search for lower electronic states, 3 runs (4 to 10 atoms): 11 to 23 s each on 8 vCPUs (AMD EPYC, AMD EPYC 9755).", "RPBE single point of a molecule in our DFT code, with a search for lower electronic states, 3 runs (4 to 10 atoms): 7 to 14 s each on 8 vCPUs (AMD EPYC).", "rev-vdW-DF2 single point in our DFT code, with a search for lower electronic states, 3 runs (138 to 152 atoms): 483 to 726 s each on 32 vCPUs (AMD EPYC 9755, Intel Xeon).", "RPBE single point in our DFT code, with a search for lower electronic states, 3 runs (138 to 152 atoms): 520 to 832 s each on 32 vCPUs (AMD EPYC, Intel Xeon, Intel Xeon 6975P-C).", "r²SCAN+rVV10 force constants by finite differences in our DFT code, 3 runs (138 to 152 atoms): 4,748 to 12,606 s each on 32 vCPUs (AMD EPYC, Intel Xeon).", "r²SCAN+rVV10 force constants by finite differences in our DFT code, 3 runs (4 to 10 atoms): 47 to 87 s each on 8 vCPUs (AMD EPYC)."]}